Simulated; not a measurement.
{"formula": "MgCoRuO6", "space_group": "P-31c", "property": "Bader charges", "method": {"name": "r²SCAN+U (U = 2.3 eV on Co), with Bader's analysis of the density", "program": "our DFT code", "known_error": "In our tests on over 100 crystals, our DFT code's and VASP's mean charges of an element differed by 0.01 e in the median, and by about 0.3 e at most, in perchlorates, where our DFT code's match a calculation with all the electrons."}, "notes": ["A Bader charge is not an oxidation state: in a salt it's usually smaller, and in an alloy it also counts how the atoms share the space.", "Our own script averages the atoms' charges, and gives any maximum of the density on a bond between two like atoms of a non-metal or metalloid to those atoms.", "Electrons between the atoms, as in an electride, count as an atom's unless the density has a maximum there.", "The remaining notes are on the crystal's structure and ground state.", "r²SCAN+U can choose the wrong magnetic order, or give one to a crystal that really has none."], "caution": "The crystal's structure or ground state is in some doubt; see the notes after the results.", "structure": {"cell": {"a": 4.884, "c": 8.828}, "sites": [["Mg", "2b", 0, 0, 0], ["Co", "2c", "1/3", "2/3", 0.25], ["Ru", "2d", "2/3", "1/3", 0.25], ["O", "12i", 0.0017, 0.3569, 0.1339]], "relaxed_in": "r²SCAN+U (U = 2.3 eV on Co)", "starting_structure": "a calculated one from the Alexandria database"}, "values": {"mean_charges_e": {"Mg": 1.78, "Co": 1.57, "Ru": 2.33, "O": -0.95}, "mean_basin_volumes_Å3": {"Mg": 4.8, "Co": 6.8, "Ru": 8.9, "O": 11.8}}, "ground_state": {"method": "r²SCAN+U", "program": "our DFT code", "energy_above_hull_meV_per_atom": 122, "magnetic_order": "ferromagnetic"}, "notes_on_the_results": {"notes": ["The remaining notes are on the crystal's structure and ground state.", "The Ru ions lie on a symmetry axis and, by a rough count from the net moment, may have their d level partly filled. Uniform strains that split it led to no clearly lower state, but no run started from a Jahn–Teller distortion that alternates from ion to ion. So r²SCAN+U could have missed a gap that needs such a distortion, or an order of the orbitals or charges.", "The crystal comes out as a metal with its U, which suits insulators: a U favours moments, and an order of charges or orbitals that would open a gap can be missed.", "The ground state leaves out spin–orbit coupling, which is strong on Ru, and can change or remove the moments, and with them the order and any gap."]}, "run_times": {"this_property": ["Our DFT code, r²SCAN+U single point with Bader charges (18 atoms, 600 k-points, spin-polarised): 33 s on 16 vCPUs (AMD EPYC)."]}}